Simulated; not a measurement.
{"formula": "CrIr4Ga3", "space_group": "P4/mmm", "property": "magnetic ground state among collinear orders", "method": {"name": "r²SCAN", "program": "dft", "known_error": "On metals of V to Ni other than oxides and halides in our tests, it told rightly whether a magnet has a net moment or is an antiferromagnet in 82 of 96, made strong magnets' net moments 14% too large on average, and gave moments to 13 of 22 that have no magnetic order. Its competing phases and elements may have used any of our builds. Put on one zero, their energies agreed within 0.13 meV per atom in nine of ten, but about one magnetic run in fifty ended in another state."}, "notes": ["The moments are spins alone, and a site's is that within a sphere whose radius is about 0.4 of its atom's shortest bond.", "The values with spin–orbit coupling rest on a further run, with no atom moved and the spins started along c. All the others leave it out.", "r²SCAN puts the magnetic metals Cr, Fe and Co too low in energy beside many of their compounds, so one that has been made can seem unstable, most of all where that element is among its competing phases.", "Plain r²SCAN's moments in the antiferromagnetic metals that we tested were about right where the measured ones are large, but 1 to 2 μB too high where those are about 2 μB or less. Plain r²SCAN also gives moments, small or large, to many metals that have no magnetic order."], "caution": "Some of these results are doubtful; see the notes after them.", "values": {"magnetic_order": "antiferromagnetic", "kind_of_order_is_decided_in_this_method": true, "net_moment_μB_per_formula_unit": 0.0, "site_moments_μB": {"Cr": [2.83, -2.83], "Ir": [0.13, -0.13]}, "with_spin_orbit": {"sizes_of_spin_moments_μB": {"Cr": 2.82}}, "without_it_on_the_same_k_points": {"sizes_of_spin_moments_μB": {"Cr": 2.82}}, "list_of_orders": [{"order": "spins opposed in 1/4 of the Cr–Cr pairs at 4.31 Å and all at 5.94 Å", "energy_meV_per_magnetic_atom": -15.6}, {"order": "the ground state's order (spins opposed in none of the Cr–Cr pairs at 4.31 Å and all at 5.94 Å)", "energy_meV_per_magnetic_atom": -7.1}, {"order": "spins opposed in half of the Cr–Cr pairs at 4.31 Å and all at 5.94 Å", "energy_meV_per_magnetic_atom": -2.2}, {"order": "parallel spins", "energy_meV_per_magnetic_atom": 0}, {"order": "spins opposed in all of the Cr–Cr pairs at 4.31 Å and all at 5.94 Å", "energy_meV_per_magnetic_atom": 47}]}, "structure": {"cell": {"a": 4.326, "c": 5.912}, "sites": [["Cr", "1a", 0, 0, 0], ["Ir", "4i", 0, 0.5, 0.2516], ["Ga", "1b", 0, 0, 0.5], ["Ga", "1c", 0.5, 0.5, 0], ["Ga", "1d", 0.5, 0.5, 0.5]], "relaxed_in": "r²SCAN", "starting_structure": "a calculated one from the Alexandria database"}, "ground_state": {"method": "r²SCAN", "program": "dft", "energy_above_hull_meV_per_atom": 8}, "notes_on_the_results": {"notes": ["By their coarse meshes of k-points, the list's energies can be several meV off.", "The crystal's relaxation began in space group Pmma with 16 atoms in the primitive cell, and ended within 0.03 Å of the higher symmetry of space group P4/mmm.", "Spins are parallel out to 4.33 Å, and opposed in all of the Cr–Cr pairs at 5.91 Å and in none at 6.12 Å. The spins form alternating (001) layers, 5.9 Å apart.", "This is the lowest state found from 13 collinear starts. The list's distances and energies, per Cr, are from rougher runs with fewer k-points, on the structure relaxed from parallel spins. With the two compared states relaxed and with the full k-points, this state lies 22 meV per Cr below parallel spins. The order that is lowest in the list ends 6.3 meV per Cr above this one. The list leaves out further states, from +5.0 up."]}}